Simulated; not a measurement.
{"formula": "Pd2V2O7", "space_group": "C2/c", "property": "orbital make-up of the electronic states", "method": {"name": "r²SCAN, with Löwdin's projections of the states", "program": "our DFT code", "known_error": "In our tests on 61 crystals, our DFT code and VASP agreed within 0.05 eV on a centre and 1 point on a share nine times in ten, but another choice of orbitals often changes a share by 10 to 60% of itself, and typically moves a centre by 0.1 eV, or by 0.3 for an early metal's d and 0.7 for a metal's p."}, "notes": ["Our DFT code projects the states on free atoms' orbitals, made orthogonal by Löwdin's method, and our own script averages over energy, so counts and shares are approximate.", "A shell's centre is the mean energy of the middle 80% of its filled states, over all its element's atoms, and its marks are the means around their 10% and 90% points. Its count includes its share of the bonds, so a formally empty shell has one too.", "What a shell has below the lowest energy that is counted, as in the 2s bands of N, O and F, is left out, so its count can be short.", "Energies are from the valence-band top, and states are counted down to −12 eV. A shell may have gaps between its marks, so its centre is a mean and needn't be a level. Weight in a distant band can pull a mark far out, and the centre too.", "The shares of the highest filled and the lowest empty state are means over any states that are degenerate with them. Those within 0.3 eV can differ, since a flatter band nearby can outweigh that state.", "The rest of the states lies in shells that aren't named, such as most elements' outer s, or in no orbital, as between the atoms. Most metals' empty p shells aren't projected on, so their neighbours' counts and shares take in part of that weight.", "The remaining notes are on the crystal's structure and ground state.", "In our tests on compounds of Rh, Ir, Pd, Pt or Au with oxygen or a halogen, the gap in r²SCAN was typically 30 to 50% narrower than HSE06's, which may itself be too wide."], "values": {"filled_shells": {"Pd 4d": {"electrons_per_atom": 8.4, "centre_eV": -1.79, "lower_mark_eV": -5.7, "upper_mark_eV": -0.3}, "V 3d": {"electrons_per_atom": 3.0, "centre_eV": -4.22, "lower_mark_eV": -6.0, "upper_mark_eV": -1.0}, "O 2p": {"electrons_per_atom": 4.8, "centre_eV": -3.8, "lower_mark_eV": -5.9, "upper_mark_eV": -1.3}}, "shares_within_0.3_eV_of_the_valence_band_top_percent": {"Pd 4d": 60, "O 2p": 33, "V 3d": 3, "the rest": 4}, "shares_within_0.3_eV_of_the_conduction_band_bottom_percent": {"V 3d": 38, "Pd 4d": 35, "O 2p": 15, "the rest": 11}, "shares_of_the_highest_filled_state_percent": {"Pd 4d": 57, "O 2p": 37, "V 3d": 2, "the rest": 4}, "shares_of_the_lowest_empty_state_percent": {"V 3d": 40, "Pd 4d": 39, "O 2p": 6, "the rest": 15}}, "structure": {"cell": {"a": 8.408, "b": 8.112, "c": 10.348, "beta": 97.89}, "sites": [["Pd", "8f", 0.2102, 0.0666, 0.4925], ["V", "8f", 0.1924, 0.2718, 0.7811], ["O", "4e", 0, 0.6335, 0.25], ["O", "8f", 0.1693, 0.0888, 0.8487], ["O", "8f", 0.1855, 0.1063, 0.1206], ["O", "8f", 0.2362, 0.2572, 0.3712]], "relaxed_in": "r²SCAN", "starting_structure": "a calculated one from the Alexandria database"}, "ground_state": {"method": "r²SCAN", "program": "our DFT code", "energy_above_hull_meV_per_atom": 51, "magnetic_order": "none"}, "run_times": {"this_property": ["Our DFT code, r²SCAN single point with density of states (22 atoms, 75 k-points, 600-point k-mesh for the density of states): 42 s on 16 vCPUs (AMD EPYC)."]}}